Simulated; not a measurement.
{"title": "On bare rutile TiO₂(110), COCl₂ hands one Cl to one Ti atom, while the rest of it bonds to an O atom", "sort": "barrier of a ligand's transfer to an oxide", "process": "A model of a step in thermal atomic layer etching. Materials and reagents are varied systematically, so this pair needn't be a known or workable etch.", "equation": "O* + COCl₂ → O–COCl* + Cl*", "notation": "A star marks what is bound to the surface. Each gas is the one written molecule, though some would condense or form dimers, as those of Al and Ga do strongly.", "surface": "bare rutile TiO₂(110). The reacting atom is one of the top Ti atoms, chosen for its low coordination. It starts with 5 O as neighbours. Only paths that hand the ligand to that atom were searched.", "series": [{"series": "On oxides, COCl₂ hands one Cl to a metal atom, while the rest of it bonds to an O atom", "what_changes": "the surface", "here": "bare rutile TiO₂(110)"}, {"series": "On the (110) face of a rutile dioxide, COCl₂ hands one Cl to a metal atom, while the rest of it bonds to an O atom", "what_changes": "the compound", "here": "TiO₂"}, {"series": "On bare rutile TiO₂(110), a reagent hands one Cl to one Ti atom, while the rest of it bonds to an O atom", "what_changes": "the reagent", "here": "COCl₂"}, {"series": "On bare rutile TiO₂(110), a compound of C hands one Cl to one Ti atom, while the rest of it bonds to an O atom", "what_changes": "the ligands that stay", "here": "COCl₂"}], "method": {"slab": "The slab was cut from the bulk crystal, with 3 trilayers, of which the lowest is held. Its back has split water, which stands in for the crystal below. For this record DFT relaxed all but the 54 held atoms of the slab's 126 (Ti₃₆H₁₂O₇₈), in a periodic cell of 10.97 by 10.97 Å at 72° (1.15 nm²) that is 27.5 Å high.", "dft": "Plane-wave PAW DFT, with a cutoff of 540 eV (around which the plane waves fade out), the Γ point alone, Gaussian smearing of 0.02 eV and a dipole correction. Each gas is one molecule in a box, at the same cutoff. Structures were converged on r²SCAN+rVV10's own forces, to 0.03 eV/Å unless a doubt says otherwise, by our optimiser, in which a learned potential only chooses the next point. Each energy is then a single point with a search for lower electronic states, magnetic ones included. The values in HSE06-D3(BJ), rev-vdW-DF2, RPBE and ωB97M-V are such single points on r²SCAN+rVV10's structures, and not those methods' own minima or saddles. RPBE has no dispersion term, so can put a state that dispersion binds, as it does a large adsorbed molecule, far too high.", "search": "Paths were searched with the potential PET-MAD (PET-MAD-S 1.6, learned from r²SCAN without spin), with D3(BJ) added. From 16 choices of reacting atoms it relaxed 195 poses with the bonds half made, tried to climb from 11 of them to saddles, and drove the bonds from 20 other starts, and found 27 paths, repeats included. The choices were of these sorts: C goes to a bridging O that isn't bonded to that Ti atom; C goes to a bridging O of the same Ti atom. 4 of the lowest paths were then tried in DFT. The record gives one that runs downhill from the gas if there is one, and otherwise the lowest, preferring those without side reactions. Each saddle has a negative curvature in DFT, and was followed down on both sides. A lower path, or another reaction altogether, may exist. Any barrier between the gas and the path's start wasn't searched for in DFT.", "zero_point_terms": "They are harmonic, from the vibrations of 13 atoms at and around the reacting bonds, with all the others held.", "warnings": "The optimiser's points go through the program's interface for dynamics, which can warn of a trajectory's energy whenever the search jumps to an unrelated structure. A real change of electronic state at a given structure shows against its single point, and is then listed as a doubt."}, "known_errors": ["This sort of step hasn't been checked against measurements on surfaces.", "A search with twice the effort and another seed led DFT to a highest saddle or a product over 0.1 eV lower in 8 of 28 repeated cases (by up to 1.19 eV), and to another sort of outcome in 3. On bare oxides alone, it found a lower one in 4 of 7. A finer k-mesh changed 14 cases' energies by 0.003 eV on average (0.4% of their mean size), and by at most 0.01.", "Molecules and crystals passed our check of the changes between like cases, against measured or tabulated enthalpies, which include the vibrations that these energies lack. r²SCAN+rVV10's mean errors, with their shares of the enthalpies' mean size, were 0.17 eV (5%) for 19 sublimations of halides, 0.10 eV (9%) for 13 gaseous dimers and adducts, 0.31 eV (33%) for 9 gas reactions that each exchange two to four F for Cl (half of it from InF₃ alone) and 0.33 eV (35%) for 4 reactions that form gaseous acetylacetonates. In the first two groups its values mostly lie above the enthalpies. On r²SCAN+rVV10's structures the four shares were 4, 8, 50 and 52% in HSE06-D3(BJ); 11, 10, 39 and 46% in rev-vdW-DF2; 43, 42, 41 and 53% in RPBE; 4, 5, 35 and 24% in ωB97M-V.", "Energies are electronic ones, extrapolated to no smearing, with no zero-point, thermal or entropy terms and no spin–orbit coupling. They hold for this slab and coverage, and the slab's size wasn't varied for this case.", "Products in which the halogen has also taken the site of one of the surface's O weren't sought, so the series leave out the few that turned up. "], "doubts": ["Some of these results are doubtful; see the notes after them."], "reacting_bonds": {"site_and_mechanism": "C goes to a bridging O that isn't bonded to that Ti atom", "bonds_to_form": ["Cl130–Ti98", "C127–O126"], "bonds_to_break": ["C127–Cl130"]}, "outcome": "Two saddles were found on the path.", "values": [{"quantity": "barrier", "definition": "The energy of saddle 1 less that of the adsorbed complex. It's the path's largest rise from a minimum to a later saddle. The path itself starts 0.09 eV above the latter, and no barrier between those two was calculated. Each method takes its own largest such value, among the sound states that it calculated, so in RPBE it's from the adsorbed complex to saddle 2.", "eV": {"r²SCAN+rVV10": 0.6, "HSE06-D3(BJ)": 0.65, "rev-vdW-DF2": 0.6, "RPBE": 0.88, "ωB97M-V": 0.71}, "agreement": "The slab's 4 methods with dispersion span 0.11 eV, or 18% of r²SCAN+rVV10's value.", "zero_point_term_to_add_eV": {"r²SCAN+rVV10": -0.03}}, {"quantity": "saddle's energy from the gas", "definition": "The energy of saddle 1 less that of the reactants apart. It's negative where the saddle lies below the gas's level.", "eV": {"r²SCAN+rVV10": -0.29, "HSE06-D3(BJ)": -0.25, "rev-vdW-DF2": -0.12, "RPBE": 1.02, "ωB97M-V": -0.21}, "agreement": "The slab's 4 methods with dispersion agree on the sign, and span 0.17 eV, or 59% of r²SCAN+rVV10's value. RPBE, without dispersion, has the opposite sign to r²SCAN+rVV10.", "zero_point_term_to_add_eV": {"r²SCAN+rVV10": 0.01}}, {"quantity": "reverse barrier", "definition": "The energy of saddle 1 less that of the path's end. It's the largest such rise on the way back from the path's end.", "eV": {"r²SCAN+rVV10": 2.07, "HSE06-D3(BJ)": 2.16, "rev-vdW-DF2": 1.9, "RPBE": 1.91, "ωB97M-V": 2.21}, "agreement": "The slab's 4 methods with dispersion span 0.31 eV, or 15% of r²SCAN+rVV10's value.", "zero_point_term_to_add_eV": {"r²SCAN+rVV10": -0.06}}, {"quantity": "largest rise", "definition": "Each method's own largest rise from one state to a later one, between the reactants and the products, among the states that it calculated. In r²SCAN+rVV10 it's from the adsorbed complex to saddle 1.", "eV": {"r²SCAN+rVV10": 0.6, "HSE06-D3(BJ)": 0.65, "rev-vdW-DF2": 0.6, "RPBE": 1.02, "ωB97M-V": 0.71}, "agreement": "The slab's 4 methods with dispersion span 0.11 eV, or 18% of r²SCAN+rVV10's value.", "zero_point_term_to_add_eV": {"r²SCAN+rVV10": -0.03}}, {"quantity": "adsorption energy", "definition": "The energy of the adsorbed complex less that of the reactants apart. It's negative where the gas binds, before it reacts. Only places near the reacting sites were searched.", "eV": {"r²SCAN+rVV10": -0.89, "HSE06-D3(BJ)": -0.9, "rev-vdW-DF2": -0.72, "RPBE": 0.14, "ωB97M-V": -0.92}, "agreement": "The slab's 4 methods with dispersion agree on the sign, and span 0.20 eV, or 22% of r²SCAN+rVV10's value. RPBE, without dispersion, has the opposite sign to r²SCAN+rVV10.", "zero_point_term_to_add_eV": {"r²SCAN+rVV10": 0.04}}, {"quantity": "reaction energy", "definition": "The energy of the path's end less that of the reactants apart. It's negative where the step releases energy. The product is the minimum in which this path ends, and may not be the lowest.", "eV": {"r²SCAN+rVV10": -2.36, "HSE06-D3(BJ)": -2.41, "rev-vdW-DF2": -2.02, "RPBE": -0.89, "ωB97M-V": -2.42}, "agreement": "The slab's 4 methods with dispersion agree on the sign, and span 0.40 eV, or 17% of r²SCAN+rVV10's value. RPBE, without dispersion, has the same sign as r²SCAN+rVV10.", "zero_point_term_to_add_eV": {"r²SCAN+rVV10": 0.07}}], "rate_constants": {"about": "log₁₀ of rates in s⁻¹ over one saddle at one site, by harmonic transition-state theory. Each takes its method's energies, and r²SCAN+rVV10's quantum vibrations of the atoms that the zero-point terms cover, with those under 50 cm⁻¹ raised to that. The spread is that of the methods with dispersion. It isn't the whole error, since tunnelling, other paths, anharmonic motion and the other atoms' entropy are left out. None is given where a barrier is too low for the theory, or from a molecule that the method binds by under 3kT. They haven't been checked against measurements, and aren't rates of growth or etching.", "tables": [{"of": "From the gas over saddle 1. It's for a free site and an ideal gas at 1 Torr, and holds while adsorbed molecules mostly desorb again. None is given where they would mostly fill the site.", "rates": [{"celsius": 150, "log10_per_second": {"r²SCAN+rVV10": 3.0, "HSE06-D3(BJ)": 2.6, "rev-vdW-DF2": 1.0, "RPBE": -12.6, "ωB97M-V": 2.0}, "spread_in_decades": 2.0}, {"celsius": 250, "log10_per_second": {"r²SCAN+rVV10": 2.5, "HSE06-D3(BJ)": 2.1, "rev-vdW-DF2": 0.8, "RPBE": -10.1, "ωB97M-V": 1.7}, "spread_in_decades": 1.7}, {"celsius": 350, "log10_per_second": {"r²SCAN+rVV10": 2.1, "HSE06-D3(BJ)": 1.8, "rev-vdW-DF2": 0.8, "RPBE": -8.4, "ωB97M-V": 1.5}, "spread_in_decades": 1.3}]}, {"of": "From the adsorbed complex over saddle 1. The molecule can desorb instead, so this doesn't rank gases by how readily they react.", "rates": [{"celsius": 150, "log10_per_second": {"r²SCAN+rVV10": 5.0, "HSE06-D3(BJ)": 4.4, "rev-vdW-DF2": 5.0, "RPBE": null, "ωB97M-V": 3.6}, "spread_in_decades": 1.4}, {"celsius": 250, "log10_per_second": {"r²SCAN+rVV10": 6.3, "HSE06-D3(BJ)": 5.8, "rev-vdW-DF2": 6.3, "RPBE": null, "ωB97M-V": 5.2}, "spread_in_decades": 1.1}, {"celsius": 350, "log10_per_second": {"r²SCAN+rVV10": 7.2, "HSE06-D3(BJ)": 6.8, "rev-vdW-DF2": 7.2, "RPBE": null, "ωB97M-V": 6.3}, "spread_in_decades": 0.9}]}, {"of": "Backwards from the path's end over saddle 1.", "rates": [{"celsius": 150, "log10_per_second": {"r²SCAN+rVV10": -11.4, "HSE06-D3(BJ)": -12.5, "rev-vdW-DF2": -9.5, "RPBE": -9.5, "ωB97M-V": -13.1}, "spread_in_decades": 3.6}, {"celsius": 250, "log10_per_second": {"r²SCAN+rVV10": -6.8, "HSE06-D3(BJ)": -7.7, "rev-vdW-DF2": -5.2, "RPBE": -5.2, "ωB97M-V": -8.2}, "spread_in_decades": 3.0}, {"celsius": 350, "log10_per_second": {"r²SCAN+rVV10": -3.7, "HSE06-D3(BJ)": -4.4, "rev-vdW-DF2": -2.3, "RPBE": -2.3, "ωB97M-V": -4.8}, "spread_in_decades": 2.5}]}]}, "notes": ["A separate search over sites and conformers found no product of this equation alone that lies more than 0.05 eV below this path's."], "states": {"about": "All of these are r²SCAN+rVV10's, unless a key names another method. An atom's number is its place in the cell, and a bonded neighbour is any atom within about 1.3 times the sum of the covalent radii, which at a saddle can be a mere contact. Energies count from the surface before the step, with any arriving gas far away. An imaginary wavenumber is from DFT's curvature along a direction that the optimiser's model gave, so its size is a lower limit. Stiff vibrations are the harmonic ones above 1300 cm⁻¹, of the atoms around the reacting bonds alone. A slab's gap and edges are those of the whole thin slab at its k-points, surface states and underside included, so they aren't the material's own. Where a molecule has no bound empty level, its LUMO is a state of its box. The dipole is the whole cell's, and is positive where its positive end is on top. A bond is called parted once it's over a fifth longer than at first, so its atoms can still be bonded neighbours.", "in_order": [{"state": "the surface before the step", "is": "a minimum", "bonded_neighbours_Å": {"Ti98": "O86 1.79, O110 1.94, O109 1.94, O119 1.94, O118 1.94", "O126": "Ti108 1.82, Ti107 1.82"}, "bader_charges_e": {"Ti98": 2.33, "O126": -1.04}, "gap_eV": {"r²SCAN+rVV10": 2.27, "HSE06-D3(BJ)": 3.43}, "band_edges_from_the_vacuum_eV": {"r²SCAN+rVV10": {"highest_filled": -7.53, "lowest_empty": -5.25}, "HSE06-D3(BJ)": {"highest_filled": -8.27, "lowest_empty": -4.84}}, "dipole_e_Å": -0.51}, {"state": "the arriving gas", "is": "a molecule of COCl₂", "lengths_Å": {"C127–Cl130": 1.74}, "stiff_vibrations_per_cm": [1856], "bonded_neighbours_Å": {"C127": "O128 1.18, Cl129 1.74, Cl130 1.74", "Cl130": "C127 1.74"}, "bader_charges_e": {"C127": 1.42, "Cl130": -0.14}, "homo_lumo_gap_eV": {"r²SCAN+rVV10": 5.43, "HSE06-D3(BJ)": 6.68}}, {"state": "the adsorbed complex", "is": "a minimum off the path, the lowest that was found with the gas whole, which may lie at another site", "energy_eV": -0.89, "lengths_Å": {"C127–Cl130": 1.74, "O128–Ti97": 2.3, "Cl130–Ti102": 2.99}, "stiff_vibrations_per_cm": [1772], "bonded_neighbours_Å": {"Ti97": "O85 1.84, O117 1.94, O114 1.94, O118 1.95, O109 1.95, O128 2.30", "Ti102": "O90 1.80, O114 1.92, O117 1.93, O113 1.95, O116 1.96", "C127": "O128 1.19, Cl129 1.71, Cl130 1.74", "O128": "C127 1.19, Ti97 2.30", "Cl130": "C127 1.74"}, "bader_charges_e": {"Ti97": 2.36, "Ti102": 2.32, "C127": 1.39, "O128": -1.18, "Cl130": -0.1, "sum over the atoms from the gas": 0.04}, "gap_eV": {"r²SCAN+rVV10": 2.27, "HSE06-D3(BJ)": 3.43}, "dipole_e_Å": 0.06, "other_bonds_since_the_reactants": "Ti97–O128 formed"}, {"state": "the path's start", "is": "a minimum", "energy_eV": -0.8, "lengths_Å": {"Cl130–Ti98": 4.53, "C127–O126": 2.9, "C127–Cl130": 1.71}, "other_bonds_since_the_reactants": "Ti99–O128 formed"}, {"state": "saddle 1", "is": "a saddle", "energy_eV": -0.29, "lengths_Å": {"Cl130–Ti98": 4.49, "C127–O126": 1.88, "C127–Cl130": 1.75}, "angles_deg": {"C127–Cl130–Ti98": 75, "Cl130–C127–O126": 101}, "imaginary_wavenumber_per_cm": 361, "stiff_vibrations_per_cm": [1464], "bonded_neighbours_Å": {"Ti98": "O86 1.79, O119 1.90, O110 1.93, O109 1.95, O118 1.96", "O126": "Ti107 1.94, Ti108 1.94", "C127": "O128 1.24, Cl129 1.75, Cl130 1.75", "Cl130": "C127 1.75"}, "bader_charges_e": {"Ti98": 2.33, "O126": -1.06, "C127": 1.36, "Cl130": -0.13, "sum over the atoms from the gas": -0.14}, "gap_eV": {"r²SCAN+rVV10": 2.27, "HSE06-D3(BJ)": 3.43}, "dipole_e_Å": -0.47, "other_bonds_since_the_reactants": "Ti99–O128 formed"}, {"state": "intermediate 1", "is": "a minimum", "energy_eV": -0.75, "lengths_Å": {"Cl130–Ti98": 4.5, "C127–O126": 1.38, "C127–Cl130": 1.82}, "other_bonds_since_the_reactants": "Ti99–O128 formed"}, {"state": "saddle 2", "is": "a saddle", "energy_eV": -0.47, "lengths_Å": {"Cl130–Ti98": 3.17, "C127–O126": 1.35, "C127–Cl130": 2.03}, "angles_deg": {"C127–Cl130–Ti98": 96, "Cl130–C127–O126": 113}, "imaginary_wavenumber_per_cm": 103, "bonded_neighbours_Å": {"Ti98": "O119 1.85, O86 1.85, O110 1.94, O118 1.94, O109 2.02", "O126": "C127 1.35, Ti107 2.03, Ti108 2.39", "C127": "O128 1.31, O126 1.35, Cl129 1.78, Cl130 2.03", "Cl130": "C127 2.03"}, "bader_charges_e": {"Ti98": 2.33, "O126": -1.23, "C127": 1.63, "Cl130": -0.35, "sum over the atoms from the gas": -0.06}, "gap_eV": {"r²SCAN+rVV10": 1.78, "HSE06-D3(BJ)": 2.83}, "dipole_e_Å": -0.89, "other_bonds_since_the_reactants": "Ti99–O128 formed, and Ti108–O126 parted"}, {"state": "the path's end", "is": "a minimum", "energy_eV": -2.36, "lengths_Å": {"Cl130–Ti98": 2.22, "C127–O126": 1.28, "C127–Cl130": 3.58}, "stiff_vibrations_per_cm": [1597], "bonded_neighbours_Å": {"Ti98": "O109 1.93, O110 1.95, O119 1.97, O118 1.98, O86 2.23, Cl130 2.22", "O126": "C127 1.28, Ti108 2.22, Ti107 2.23", "C127": "O128 1.23, O126 1.28, Cl129 1.73", "Cl130": "Ti98 2.22"}, "bader_charges_e": {"Ti98": 2.31, "O126": -1.28, "C127": 1.92, "Cl130": -0.52, "sum over the atoms from the gas": 0.06}, "gap_eV": {"r²SCAN+rVV10": 2.24, "HSE06-D3(BJ)": 3.4}, "dipole_e_Å": -0.63, "other_bonds_since_the_reactants": "Ti99–O128 formed, and O86–Ti98, Ti107–O126 and Ti108–O126 parted"}]}, "structures": {"about": "Positions in Å of the reacting groups and the atoms that hold them, with the vacuum along +z. The minima and saddles are r²SCAN+rVV10's. The slab is periodic in its plane, so two bonded atoms may be printed a cell apart.", "the path's start": "O86 2.38 1.73 12.83; Ti98 2.40 1.72 14.62; Ti99 4.77 3.49 14.71; Ti107 5.50 -0.02 15.00; Ti108 7.89 1.73 15.00; O109 0.49 1.83 14.97; O110 2.85 3.57 14.93; O118 1.93 -0.13 14.95; O119 4.30 1.59 14.90; O126 6.67 0.90 16.07; C127 5.34 2.74 17.87; O128 4.86 3.36 16.97; Cl129 6.86 3.13 18.56; Cl130 4.54 1.41 18.61", "saddle 1": "O86 2.35 1.75 12.82; Ti98 2.40 1.72 14.61; Ti99 4.81 3.43 14.81; Ti107 5.47 -0.06 14.95; Ti108 7.94 1.75 14.95; O109 0.49 1.82 14.98; O110 2.89 3.55 14.97; O118 1.93 -0.15 14.93; O119 4.28 1.52 14.77; O126 6.55 1.05 16.12; C127 5.75 2.16 17.41; O128 5.11 3.02 16.78; Cl129 7.15 2.67 18.32; Cl130 4.83 0.97 18.32", "saddle 2": "O86 2.34 1.74 12.86; Ti98 2.49 1.66 14.70; Ti99 4.80 3.49 14.86; Ti107 5.42 -0.13 14.84; Ti108 8.01 1.83 14.81; O109 0.49 1.81 15.02; O110 2.88 3.54 14.98; O118 1.92 -0.19 14.91; O119 4.33 1.54 14.63; O126 6.26 1.08 16.25; C127 5.59 1.90 17.09; O128 5.28 3.09 16.63; Cl129 6.43 1.97 18.65; Cl130 3.74 1.22 17.58", "the path's end": "O86 2.37 1.74 12.85; Ti98 2.38 1.72 15.08; Ti99 4.82 3.39 14.76; Ti107 5.37 -0.13 14.77; Ti108 8.05 1.81 14.77; O109 0.46 1.82 14.92; O110 2.93 3.59 14.95; O118 1.91 -0.19 14.86; O119 4.31 1.54 14.75; O126 6.54 1.09 16.22; C127 5.98 1.89 17.05; O128 5.31 2.89 16.78; Cl129 6.22 1.52 18.72; Cl130 2.43 1.62 17.29"}, "notes_on_the_results": {"doubts": ["Binding on this face swings with the number of layers. On the bare slab, split water is bound about 0.1 eV (8%) more strongly than the mean for six and seven layers, and NH₃ within 2% of it. The slab's highest filled level lies in its lower half, about 0.3 eV inside the upper half's gap."]}, "run_times": ["search for a molecule's low forms with the learned potential OrbMol-v2 (4 atoms): 11 s on 8 vCPUs (AMD EPYC).", "search for the step's paths with the learned potential PET-MAD and D3(BJ) (130 atoms): 1,641 s on 16 vCPUs (Intel Xeon).", "r²SCAN+rVV10 relaxation, with the learned potential PET-MAD choosing the steps, 7 runs (126 to 130 atoms): 50 to 106 s each on 16 vCPUs (AMD EPYC, Intel Xeon).", "r²SCAN+rVV10 single point, with a search for lower electronic states, 12 runs (126 to 130 atoms): 88 to 354 s each on 16 vCPUs (AMD EPYC, Intel Xeon).", "r²SCAN+rVV10 relaxation of a molecule in the DFT code, with the learned potential PET-MAD choosing the steps (4 atoms): 28 s on 8 vCPUs (Intel Xeon).", "r²SCAN+rVV10 single point of a molecule in the DFT code, with a search for lower electronic states (4 atoms): 31 s on 8 vCPUs (Intel Xeon).", "r²SCAN+rVV10 search for saddles and their ends in the DFT code, with the learned potential PET-MAD choosing the steps (130 atoms): 924 s on 16 vCPUs (AMD EPYC).", "search for the lowest product with the learned potential PET-MAD and D3(BJ) (130 atoms): 476 s on 16 vCPUs (AMD EPYC).", "rev-vdW-DF2 single point of a molecule in the DFT code, with a search for lower electronic states (4 atoms): 19 s on 8 vCPUs (AMD EPYC).", "RPBE single point of a molecule in the DFT code, with a search for lower electronic states (4 atoms): 8 s on 8 vCPUs (AMD EPYC).", "HSE06-D3(BJ) single point of a molecule in the DFT code, with a search for lower electronic states (4 atoms): 23 s on 8 vCPUs (AMD EPYC).", "ωB97M-V single point of a molecule in the DFT code, with a search for lower electronic states (4 atoms): 36 s on 8 vCPUs (AMD EPYC).", "rev-vdW-DF2 single point, with a search for lower electronic states (126 atoms): 41 s on 16 vCPUs (AMD EPYC).", "RPBE single point, with a search for lower electronic states (126 atoms): 35 s on 16 vCPUs (Intel Xeon).", "HSE06-D3(BJ) single point, with a search for lower electronic states (126 atoms): 342 s on 16 vCPUs (AMD EPYC).", "ωB97M-V single point, with a search for lower electronic states (126 atoms): 927 s on 16 vCPUs (AMD EPYC).", "rev-vdW-DF2 single points on 4 structures in the DFT code, with a search for lower electronic states (130 atoms): 403 s on 16 vCPUs (Intel Xeon).", "RPBE single points on 4 structures in the DFT code, with a search for lower electronic states (130 atoms): 222 s on 16 vCPUs (AMD EPYC).", "HSE06-D3(BJ) single points on 4 structures in the DFT code, with a search for lower electronic states (130 atoms): 66 s on one H100.", "ωB97M-V single points on 4 structures in the DFT code, with a search for lower electronic states (130 atoms): 131 s on one H100.", "r²SCAN+rVV10 force constants by finite differences in the DFT code, 5 runs (126 to 130 atoms): 576 to 1,151 s each on 16 vCPUs (AMD EPYC, Intel Xeon, Intel Xeon 6975P-C).", "r²SCAN+rVV10 force constants by finite differences in the DFT code (4 atoms): 76 s on 8 vCPUs (AMD EPYC)."]}